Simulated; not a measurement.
{"formula": "AgZn", "space_group": "Pm-3m", "property": "core-level shift in X-ray photoemission", "of": {"line": "Ag 3d", "reference": "silver, in space group 225"}, "method": {"name": "r²SCAN without spin–orbit coupling, with a core electron lifted to the Fermi level on one atom in a supercell of 32 atoms, and the valence electrons relaxed (ΔSCF). Our own script subtracts the reference crystal's result", "program": "VASP 6.6.1", "known_error": "In our tests on 43 lines of metals it missed the measured shifts by 0.3 eV on average, and Pd's and Pt's in intermetallics were about 0.6 too high."}, "notes": ["A positive shift is a higher binding energy than the reference's. The initial-state part is from the level's depth in the ground state, and the screening part is positive where the hole is screened less well than in the reference. Satellites, vibrations and surfaces are left out.", "The level's depth is from the crystal's own cell, and the screening part from two runs of the supercell with the same settings, with the hole and without. There the hole's atom is a species of its own, and the others may have softer PAW files.", "The reference was calculated at its measured structure.", "The remaining notes are on the crystal's structure and ground state.", "A real form can lie above another if it is made at high pressure or temperature. DFT can also misrank two forms, as r²SCAN puts rutile above anatase, and hcp Co above bcc."], "structure": {"cell": {"a": 3.141}, "sites": [["Ag", "1a", 0, 0, 0], ["Zn", "1b", 0.5, 0.5, 0.5]], "relaxed_in": "r²SCAN", "starting_structure": "a measured one from the Crystallography Open Database"}, "values": {"binding_energy_from_the_fermi_level_eV": 368.95, "binding_energy_shift_eV": 0.65, "initial_state_part_eV": 0.72, "screening_part_eV": -0.07, "counted_from": "the Fermi level", "reference_counted_from": "the Fermi level"}, "ground_state": {"method": "r²SCAN", "program": "our DFT code", "energy_above_hull_meV_per_atom": 17, "magnetic_order": "none"}, "notes_on_the_results": {"notes": ["The remaining notes are on the crystal's structure and ground state.", "Another structure of this formula, one from the Materials Project in space group Pm, lies 8 meV per atom below the crystal."]}, "run_times": {"this_property": ["VASP, r²SCAN ground state with its core levels, 2 runs: 19 s (1 atom, 23×23×23 k-mesh) and 31 s (2 atoms, 6,912 k-points) on 16 vCPUs (AMD EPYC).", "VASP, r²SCAN ΔSCF core-level binding energy from a ground state and a core-hole run, 2 runs (4×4×4 k-mesh): 3.0 min (27 atoms) and 4.6 min (32 atoms) on 16 vCPUs (AMD EPYC).", "Together these used 2.2 vCPU-hours.", "Its runs, timed or not, include those on its reference."]}}